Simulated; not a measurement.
{"formula": "Cs2NpO2S2", "space_group": "C2/m", "property": "magnetic ordering temperature, exchange couplings and magnons", "method": {"name": "r²SCAN+rVV10 fit to collinear orders' energies, with a classical Monte Carlo", "program": "The DFT code and UppASD 6.0.2", "known_error": "Our tests had too few crystals with such spins to give its error."}, "notes": ["The couplings are from the energies of collinear orders, with the relaxed crystal held. 16 runs were made, in cells of up to 28 atoms. The k-meshes have 12 to 36 points.", "The Curie–Weiss temperature is much rougher than an ordering temperature, and can have the wrong sign where couplings compete.", "With the same couplings, quantum spins S would have mean-field and Curie–Weiss temperatures (S + 1)/S times as large as these classical ones.", "The remaining notes are on the crystal's structure and ground state.", "A partly filled 5f shell has several states in r²SCAN, and a calculation can end in one that is up to 0.1 eV per atom above the lowest, with another gap and another ranking of the magnetic orders.", "The ground state's moments on neptunium are the spins alone, without the orbital moments that spin–orbit coupling brings. The real moments on neptunium, and their order, may be quite different, or they may vanish.", "r²SCAN puts the filled 5f levels of neptunium too high and the empty ones too low, so the real gap may be much wider than r²SCAN's.", "With spin–orbit coupling a gap in r²SCAN+rVV10 is usually too narrow, so it needn't be nearer the real one than the gap without.", "r²SCAN+rVV10 can choose the wrong magnetic order, or give one to a crystal that really has none."], "caution": "Some of these results are doubtful; see the notes after them.", "structure": {"cell": {"a": 13.367, "b": 4.102, "c": 7.796, "beta": 118.85}, "sites": [["Cs", "4i", 0.1753, 0, 0.6882], ["Np", "2a", 0, 0, 0], ["O", "4i", 0.1487, 0, 0.0609], ["S", "4i", 0.4599, 0, 0.7472]], "relaxed_in": "r²SCAN+rVV10", "starting_structure": "a calculated one from the Alexandria database"}, "values": {"neel_temperature_K": null}, "ground_state": {"method": "r²SCAN+rVV10", "program": "dft", "energy_above_hull_meV_per_atom": 47, "magnetic_order": "antiferromagnetic"}, "notes_on_the_results": {"notes": ["Because of the f moments of Np, none of the figures below is given as a value.", "They are fitted to E = −Σ J e·e over pairs of unit vectors, so a positive J favours parallel spins. There are 5 couplings, out to 8.2 Å, which take in those of longer bonds. Of the couplings, 1 is too small to tell from none, and taken as none. The fit misses the energies by 0.01 meV per spin, where those energies span 5.5 meV per spin. The spins are Np 1.0 μB, by the orders' net moments. Spin–orbit coupling is left out, and the functional describes the f moments of Np badly, so what follows may be far from the truth.", "The chief couplings in meV, each with the first atom's number of such neighbours and how their spins lie: Np–Np −2.70 (2 at 4.10 Å, opposed), −0.01 (4 at 7.71 Å, half opposed), −0.05 (2 at 7.80 Å, opposed), −0.50 (2 at 8.20 Å, parallel).", "All of one atom's couplings add up to: Np +4.50 meV. In such a sum each counts as positive where it favours this order. In the model, parallel spins lie 5.5 meV per spin above this order, with the structure held.", "In the model this order is stable against every small turn, so no spiral, canting or other order lies lower.", "In a classical Monte Carlo (UppASD) it orders at 1.6 K, against 17 K in mean field. In one direction its order has next to no stiffness, since its layers or chains are hardly coupled or since couplings cancel, and a lone layer or chain of such spins never quite orders. So the Monte Carlo's figure is only an estimate: the temperature at which the order spreads across the finite sample that was simulated, or across one of its layers. Whether and where the real crystal orders would depend on its anisotropy and on quantum fluctuations, which are left out. The Curie–Weiss temperature is −25 K for these classical spins.", "Magnons, by UppASD's linear spin-wave theory without anisotropy: their band is 7.0 meV wide, and long waves travel at 3.5 km/s in the fastest direction. The long waves' speed in the slowest direction couldn't be settled. But the long waves depend too much on distant couplings for that to be given as a value."]}, "run_times": {"this_property": ["r²SCAN+rVV10 single point, 14 runs (spin-polarised): from 31 s to 2.0 min (both of those: 14 atoms, 36 k-points) on 16 vCPUs (Intel Xeon), summing to 15 min.", "r²SCAN+rVV10 single point, 2 runs (14 atoms, 24 k-points, spin-polarised): 93 s to 1.8 min each on 4 vCPUs (Intel Xeon).", "UppASD, classical Heisenberg Monte Carlo temperature scan with the model's ground state and spin waves (2 spins and 10 couplings per cell, supercells of some thousands of spins): 31 s on 16 vCPUs (AMD EPYC).", "Together these used 4.3 vCPU-hours."]}}